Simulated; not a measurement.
{"formula": "Ti3O3N2", "space_group": "Cm", "property": "point defect", "of": {"defect": "interstitial O"}, "method": {"name": "r²SCAN supercell at one k-point, searched from several starting structures in PBEsol, corrected for its size, and set against HSE06's band edges", "program": "VASP 6.6.1, with our DFT code for the band edges and the permittivity, and pydefect 0.10.1 for the correction"}, "notes": ["Charges from +4 to −2 were calculated, in a supercell of 80 atoms whose images lie 9.8 Å apart. There, at one mean-value k-point, away from Γ, VASP relaxed 25 defect structures with PBEsol, and then, with r²SCAN, the best at each charge that the defect held. A relaxation stops, often at its first step in the second functional, once it is predicted to gain under 4 meV more in the first or 8 meV in the second, and that gain is counted. One that runs out of steps may have up to 50 meV left. The size correction (after Kumagai and Oba) uses a static permittivity of 26 to 57 by axis.", "The remaining notes are on the crystal's structure and ground state.", "The gap in r²SCAN is typically 20 to 30% too narrow, by our tests."], "caution": "Some of these results are doubtful; see the notes after them.", "structure": {"cell": {"a": 9.812, "b": 3.777, "c": 9.899, "beta": 90.57}, "sites": [["Ti", "2a", 0, 0, 0], ["Ti", "2a", 0.0079, 0, 0.3932], ["Ti", "2a", 0.0652, 0, 0.6951], ["Ti", "2a", 0.675, 0, 0.1936], ["Ti", "2a", 0.7204, 0, 0.4966], ["Ti", "2a", 0.73, 0, 0.8882], ["O", "2a", 0.1121, 0, 0.1842], ["O", "2a", 0.5503, 0, 0.0184], ["O", "2a", 0.6155, 0, 0.6898], ["O", "2a", 0.8186, 0, 0.3256], ["O", "2a", 0.909, 0, 0.8215], ["O", "2a", 0.9099, 0, 0.559], ["N", "2a", 0.1694, 0, 0.8663], ["N", "2a", 0.1708, 0, 0.5209], ["N", "2a", 0.5591, 0, 0.3649], ["N", "2a", 0.8192, 0, 0.0599]], "relaxed_in": "r²SCAN", "starting_structure": "a calculated one from the Alexandria database"}, "values": {"host_band_gap_eV": 2.98, "stable_charges": null, "transition_levels": [{"charges": "+4/+2", "above_valence_band_eV": null, "below_conduction_band_eV": null}, {"charges": "+2/0", "above_valence_band_eV": null, "below_conduction_band_eV": null}, {"charges": "0/-2", "above_valence_band_eV": 2.11, "below_conduction_band_eV": 0.86}], "formation_energy_with_fermi_level_at_valence_band_top_eV": {"+4": -5.2, "+3": -3.09, "+2": null, "+1": 1.28, "0": 2.13, "-2": 6.36}, "formation_energy_with_fermi_level_in_mid_gap_eV": null, "growth_for_these_energies": {"chemical_potentials_from_elements_at_0_K_eV": {"O": -3.0}, "in_equilibrium_with": ["the phases into which the crystal would decompose, in its place", "solid Ti₈N₉ from our own calculations", "solid TiO₂ from the Materials Project"]}, "capture_of_a_carrier": {"charge_before": 3, "captures": "hole", "zero_phonon_line_eV": 2.12, "relaxation_energy_eV": 0.66, "mean_phonon_energy_meV": 87, "huang_rhys_factor": 7.6, "classical_barrier_to_nonradiative_capture_eV": 0.8, "emission_peak_if_radiative_eV": 1.45, "emission_width_at_300_K_eV": 0.59}}, "ground_state": {"method": "r²SCAN", "program": "our DFT code", "energy_above_hull_meV_per_atom": 36, "magnetic_order": "none"}, "notes_on_the_results": {"notes": ["Aligned by the mean electrostatic potential, HSE06's valence-band top lies 0.41 eV below r²SCAN's, and its conduction-band bottom 0.51 eV above r²SCAN's, whose gap is 2.06 eV with the supercell's settings. Unless it is said below, a deep level stays put while those edges move, so its depth changes by that edge's shift.", "The level (+2/0) isn't given: a further electron may well be held like the one before it, but this method can't show how deeply. The charge of 0 may not be stable at all, since the state at a charge of +2 may lie lower. The level (0/−2) takes more than one electron at once (negative U), and there the charge −1 lies 1.43 eV higher.", "At a charge of −2, it has 2 Ti at 1.85 Å. At a charge of 0, it has 1 N at 1.46 Å. At a charge of +4, it has 4 Ti at 1.99 to 2.30 Å, and one N atom has moved 2.7 Å away from it.", "By these energies the crystal can't form from N₂ and O₂ at 1000 K and 1 bar (−1.03 eV for N and −1.10 eV for O), so, of the growths that its competing phases allow, the one that needs the least of those gases is taken, whether or not it is the best. These energies put the crystal 36 meV per atom above its competing phases of other formulas, so it is taken as level with them, which narrows the chemical potentials' range or fixes them. From its element at 0 K, whatever else that would form, it costs 3.00 eV less.", "At a charge of +3 the defect can capture a hole from the valence-band top, which frees 2.12 eV. The atoms then move, by 1.7 amu^½ Å in mass-weighted distance, and give 0.66 eV to phonons, so the emission peaks at 1.45 eV. Of that relaxation, 0.27 eV is the correction for the cell's size, mostly for the ions' polarisation beyond it. The motion and its forces are only those within the cell. By the forces that set off that motion, the phonons' mean energy is 87 meV, and so the Huang–Rhys factor is 7.6. That makes the band 0.57 eV wide at half its height in the cold, and 0.59 eV at 300 K. The two states' parabolas cross 0.80 eV up, which is the classical barrier to capture without light. Any error in HSE06's gap passes into these energies. This capture is at the level (+4/+3), 2.12 eV above the valence-band top and 0.86 eV below the conduction-band bottom. That isn't among the levels above, since the state at a charge of +3 misses being stable by 0.28 eV where it comes nearest. In that state, with one unpaired electron and 62% of the atoms' spin on one N and three Ti, it has 4 Ti at 1.98 to 2.28 Å, and one N atom has moved 2.6 Å away from it. Stiff modes rule the phonons' mean energy, so the Huang–Rhys factor is a lower bound. In our tests in GaN, this method's emission peaks were 0.15 to 0.9 eV too low.", "These further numbers aren't settled. By r²SCAN's own states, at +4, +3, +2, +1, 0, −1 and −2, (+4/0) lies 1.14 eV below the conduction-band bottom, and (+3/+2) lies 1.57 eV inside the conduction band.", "There is only a bound on the energy at a charge of +2, so the levels on either side aren't settled, and nor is the energy in mid-gap.", "These numbers aren't settled, and are only for information. The charges that came out stable are +4, 0 and −2. With the Fermi level at the valence-band top, the formation energy came out at −0.23 eV or less at a charge of +2. A bound isn't a run's energy, but that of the next charge with a weakly bound carrier added. Counted from the valence-band top, the runs put the level (+4/0) at 1.83 eV. In mid-gap the formation energy came out at 0.75 eV.", "With the Fermi level at the valence-band top, the formation energy is 5.68 eV at a charge of −1. By these runs that charge is never stable.", "With the Fermi level less than 1.30 eV above the valence-band top its energy is below zero, so it would form until it had pushed the Fermi level back.", "Each charge's spin was chosen at a k-point that splits degenerate levels, and in PBEsol unless another came close there, so a higher one may be the true one. Only its likeliest places were calculated, so a lower one may have been missed. At a charge of +4 it has pushed one N so far that it may have taken that atom's site, and left that atom as the interstitial. The two may then cost less apart. Only the nearest neighbours are listed, so longer bonds may be left out. In such a compound of Ti, HSE06's gap may be too wide as well as too narrow, and the levels' depths err with it. The edges' error also passes into the formation energies of charged states, and of those with a shallow or localised carrier.", "The remaining notes are on the crystal's structure and ground state.", "Another structure of this formula, one from the Materials Project in space group Cm too but with its atoms arranged differently, lies 26 meV per atom below the crystal."], "on_the_method": {"known_error": "This sort of defect wasn't checked systematically, but donors' levels deeper than 0.1 eV were 0.4 eV from measured ones on average, and anion vacancies' 0.6 eV; formation energies were 0.5 eV off for Schottky and Frenkel pairs, nearly all in halides, and a like calculation of neutral oxygen vacancies was 0.8 eV off."}}, "run_times": {"this_property": ["Our DFT code, r²SCAN single point (16 atoms, 48 k-points): 12 s on 4 vCPUs (AMD EPYC).", "Our DFT code, HSE06 single point with band energies (16 atoms, 60 k-points, bands at 4 k-points): 2.1 min on 16 vCPUs (AMD EPYC).", "Our DFT code, r²SCAN single point with band energies (16 atoms, 108 k-points, bands at 4 k-points): 21 s on 4 vCPUs (AMD EPYC).", "Our DFT code, r²SCAN DFPT Γ-point phonons, permittivity and Born charges with their ground state (16 atoms, 80 k-points, further k-points of its own for the field's response): 61 s on 16 vCPUs (AMD EPYC).", "pydefect, finite-size charge corrections, 31 runs: 2 to 3 s each on 4 vCPUs, summing to 72 s.", "Its runs, timed or not, include those on the perfect crystal, and any on an element, but not those behind its hull of competing phases."]}}